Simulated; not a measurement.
{"formula": "KNa4GeAs3", "space_group": "Pnma", "property": "band gap", "method": {"name": "HSE06, without phonons or spin–orbit coupling, but for the values that name the coupling", "program": "dft", "known_error": "In our tests on 150 semiconductors to which it gave 1 to 4 eV, HSE06 missed the measured gap by 0.3 eV on average, and was up to about 1 eV too narrow in ionic ones."}, "notes": ["HSE06's band edges were sought on its k-mesh, at points where the ground state's bands lie at or near their edges, and where its own levels pointed to a narrower gap. So a place that symmetry doesn't fix is usually taken from those bands, and is only rough.", "Coordinates of k are in the reciprocal axes of the conventional cell."], "values": {"band_gap_eV": 1.09, "gap_type": "indirect", "valence_top_at": "Γ", "conduction_bottom_at": "zone-boundary point k = (0, 0.5, 0)", "least_direct_gap_eV": 1.26, "least_direct_gap_at": "near k = (0, 0.49, 0)", "band_gap_with_spin_orbit_eV": 1.08}, "structure": {"cell": {"a": 15.077, "b": 4.715, "c": 13.05}, "sites": [["K", "4c", 0.0164, 0.25, 0.1281], ["Na", "4c", 0.0631, 0.25, 0.4273], ["Na", "4c", 0.0796, 0.25, 0.69], ["Na", "4c", 0.2576, 0.25, 0.2641], ["Na", "4c", 0.2867, 0.25, 0.559], ["Ge", "4c", 0.2941, 0.25, 0.9152], ["As", "4c", 0.14, 0.25, 0.908], ["As", "4c", 0.3658, 0.25, 0.075], ["As", "4c", 0.3824, 0.25, 0.7674]], "relaxed_in": "r²SCAN+rVV10", "starting_structure": "a measured one from the Crystallography Open Database"}, "ground_state": {"method": "r²SCAN+rVV10", "program": "dft", "energy_above_hull_meV_per_atom": 0, "band_gap_eV": 0.8, "magnetic_order": "none"}, "notes_on_the_results": {"notes": ["The gap with spin–orbit coupling is HSE06's, less the 0.01 eV that the coupling takes from the gap in r²SCAN on this structure."]}, "run_times": {"this_property": ["HSE06 single point with band energies (36 atoms, 6 k-points, bands at 8 k-points): 76 s on 32 vCPUs (Intel Xeon).", "r²SCAN single point (36 atoms, 12 k-points): 26 s on 4 vCPUs (Intel Xeon).", "r²SCAN single point (36 atoms, 60 k-points): 36 s on 16 vCPUs (Intel Xeon).", "r²SCAN single point with band energies, 3 runs (36 atoms, 24 k-points): from 16 s (bands at 8 k-points) to 79 s (bands at 53 k-points) on 16 vCPUs, summing to 1.9 min.", "r²SCAN+SOC single point with band energies (36 atoms, 20 k-points, with a search for the band edges over many further k-points): 85 s on 16 vCPUs (Intel Xeon).", "Together these used 1.7 vCPU-hours.", "Of these, the runs added for a study of the band edges with spin–orbit coupling (methods run: r²SCAN, r²SCAN+SOC) used 64 vCPU-minutes.", "A calculation may also rest on runs that weren't added for it."]}}